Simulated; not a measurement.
{"formula": "Pb2BiAlS5", "space_group": "Cmc2_1", "property": "electric field gradients and quadrupole couplings", "method": {"name": "r²SCAN", "program": "dft", "known_error": "In our tests on 74 crystals, 83 quadrupole couplings of various elements lay typically 10% from the measured ones, and within 25% four times in five, though small ones can be far off."}, "notes": ["The gradients are for atoms at rest. Vzz is the tensor's principal value of largest size. A coupling is the size of eQVzz/h, for the isotope's tabulated quadrupole moment Q (Stone, IAEA, INDC(NDS)-0833, 2021, and for Bi arXiv:2503.19488). A site's number counts its element's sites in the structure's order. The gradients are calculated with harder PAW data than usual, which can change the gradients at elements other than Bi by about a tenth.", "Spin–orbit coupling is left out, which can move the gradients at and beside Pb and Bi. In our tests it moved some heavy elements' by next to nothing, and Bi's in Bi₂Se₃ by over half.", "The remaining notes are on the crystal's structure and ground state.", "Without spin–orbit coupling, the gap in r²SCAN of a compound of Pb, Bi or Po can be far wider than the real one, as it is in PbTe and Bi₂Te₃.", "With spin–orbit coupling a gap in r²SCAN is usually too narrow, so it needn't be nearer the real one than the gap without."], "caution": "Some of these results are doubtful; see the notes after them.", "values": {"sites": {"Pb1": {"Vzz_1e21_V_per_m2": 13.0, "asymmetry": 0.92}, "Pb2": {"Vzz_1e21_V_per_m2": 22.7, "asymmetry": 0.05}, "Bi": {"Vzz_1e21_V_per_m2": -5.11, "asymmetry": 0.97, "isotope": "209Bi", "quadrupole_coupling_size_MHz": 52.2, "highest_NQR_line_MHz": 7.99}, "Al": {"Vzz_1e21_V_per_m2": -1.37, "asymmetry": 0.37, "isotope": "27Al", "quadrupole_coupling_size_MHz": 4.87, "highest_NQR_line_MHz": 1.42}, "S1": {"Vzz_1e21_V_per_m2": 6.42, "asymmetry": 0.32, "isotope": "33S", "quadrupole_coupling_size_MHz": 10.8, "highest_NQR_line_MHz": 5.48}, "S2": {"Vzz_1e21_V_per_m2": -4.42, "asymmetry": 0.23, "isotope": "33S", "quadrupole_coupling_size_MHz": 7.42, "highest_NQR_line_MHz": 3.74}, "S3": {"Vzz_1e21_V_per_m2": 2.31, "asymmetry": 0.46, "isotope": "33S", "quadrupole_coupling_size_MHz": 3.88, "highest_NQR_line_MHz": 2.01}, "S4": {"Vzz_1e21_V_per_m2": 2.96, "asymmetry": 0.85, "isotope": "33S", "quadrupole_coupling_size_MHz": 4.97, "highest_NQR_line_MHz": 2.77}, "S5": {"Vzz_1e21_V_per_m2": 1.21, "asymmetry": 0.38, "isotope": "33S", "quadrupole_coupling_size_MHz": 2.02, "highest_NQR_line_MHz": 1.04}}}, "structure": {"cell": {"a": 3.933, "b": 17.756, "c": 12.632}, "sites": [["Pb", "4a", 0, 0.1208, 0], ["Pb", "4a", 0, 0.1229, 0.347], ["Bi", "4a", 0, 0.2008, 0.642], ["Al", "4a", 0, 0.4513, 0.2542], ["S", "4a", 0, 0.0276, 0.6594], ["S", "4a", 0, 0.2877, 0.989], ["S", "4a", 0, 0.3283, 0.3022], ["S", "4a", 0, 0.35, 0.6601], ["S", "4a", 0, 0.4856, 0.9056]], "relaxed_in": "r²SCAN", "starting_structure": "a calculated one from the Alexandria database"}, "ground_state": {"method": "r²SCAN", "program": "dft", "energy_above_hull_meV_per_atom": 16, "magnetic_order": "none"}, "notes_on_the_results": {"notes": ["By Löwdin's projections, Bi's p orbital along the axis of Vzz holds 0.71 electrons, and the two across it 0.72 each on average. These counts move charge from anions to cations, so they compare only between sites with like neighbours, and to about 0.03 electron. In our tests an imbalance of under 0.2 electron followed the gradient poorly.", "Where the asymmetry is near 1, Vzz's sign and axis say little."]}, "run_times": {"this_property": ["r²SCAN single point with electric field gradients (18 atoms, 120 k-points, 800 eV cutoff): 24 s on 16 vCPUs (Intel Xeon).", "r²SCAN single point (18 atoms, 120 k-points): 14 s on 16 vCPUs (Intel Xeon).", "Together these used 10 vCPU-minutes."]}}